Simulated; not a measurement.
{"formula": "BaSrS2", "space_group": "P4/mmm", "property": "band gap", "method": {"name": "HSE06, without phonons or spin–orbit coupling, but for the values that name the coupling", "program": "dft", "known_error": "In our tests on 150 semiconductors to which it gave 1 to 4 eV, HSE06 missed the measured gap by 0.3 eV on average, and was up to about 1 eV too narrow in ionic ones."}, "notes": ["In our tests on 16 gaps under 4 eV, HSE06 with the coupling was 0.2 eV narrower than measured on average, and it can be 1 eV narrower in an ionic crystal."], "caution": "The crystal's structure or ground state is in some doubt; see the notes after the results.", "structure": {"cell": {"a": 4.401, "c": 6.221}, "sites": [["Ba", "1a", 0, 0, 0], ["Sr", "1d", 0.5, 0.5, 0.5], ["S", "1b", 0, 0, 0.5], ["S", "1c", 0.5, 0.5, 0]], "relaxed_in": "r²SCAN+rVV10", "starting_structure": "a calculated one from the Open Quantum Materials Database"}, "values": {"band_gap_eV": 3.22, "gap_type": "direct", "valence_top_at": "Γ", "conduction_bottom_at": "Γ", "least_direct_gap_eV": 3.22, "band_gap_with_spin_orbit_eV": 3.16}, "ground_state": {"method": "r²SCAN+rVV10", "program": "dft", "energy_above_hull_meV_per_atom": 36, "band_gap_eV": 2.6, "magnetic_order": "none"}, "notes_on_the_results": {"notes": ["The gap with spin–orbit coupling is HSE06's, less the 0.06 eV that the coupling takes from the gap in r²SCAN on this structure.", "The remaining notes are on the crystal's structure and ground state.", "Another structure of this formula, one from Alexandria in space group R-3m, lies 23 meV per atom below the crystal."]}, "run_times": {"this_property": ["HSE06 single point with band energies (4 atoms, 72 k-points, bands at 3 k-points): 8 s on 16 vCPUs (AMD EPYC).", "r²SCAN single point, 2 runs (4 atoms): 6 s (72 k-points) and 6 s (294 k-points) on 4 vCPUs (AMD EPYC).", "r²SCAN single point with band energies, 2 runs (4 atoms, 72 k-points): 6 s (bands at 20 k-points) and 8 s (bands at 78 k-points) on 4 vCPUs (AMD EPYC).", "r²SCAN+SOC single point with band energies (4 atoms, 72 k-points, with a search for the band edges over many further k-points): 8 s on 16 vCPUs (AMD EPYC).", "Together these used 6.0 vCPU-minutes.", "Of these, the runs added for a study of the band edges with spin–orbit coupling (methods run: r²SCAN, r²SCAN+SOC) used 3.9 vCPU-minutes.", "A calculation may also rest on runs that weren't added for it."]}}